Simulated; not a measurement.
{"formula": "CuZnPtO4", "space_group": "Imma", "property": "dielectric response", "method": {"name": "r²SCAN finite displacements for the vibrations and the Born charges, by forces and Berry phases, and HSE06 perturbation theory for the electronic permittivity, at 0 K, in its magnetic order and averaged over that order's domains", "program": "dft", "known_error": "In our tests of this method on magnetic insulators in which HSE06 gave a value, most of them with a U, the electronic permittivity was typically 5% from the measured one (12 crystals, whose mean errors reached 10%), and the static one typically 7% (15, many measured at room temperature, whose mean errors reached 21%)."}, "notes": ["Perturbation theory here doesn't take r²SCAN with spin, so the electronic permittivity is HSE06's, on the same structure.", "The indices and the reflectance, at normal incidence, hold well below the gap and above the vibrations, and the polarisability is by Clausius and Mossotti's relation. A single permittivity is a mean over directions, and the single index and the reflectance follow from the mean electronic permittivity. The principal indices are listed lowest first, and the birefringence is their spread.", "Tensors have x along a and y in the plane of a and b, and a Born tensor is that of the atom at its site's listed position, with a row for each direction of the field. An element's sites are numbered in the structure's order.", "The listed frequencies are harmonic, at Γ and transverse, with each degenerate set given once. Stability away from Γ wasn't calculated.", "The values leave out spin–orbit coupling.", "The remaining notes are on the crystal's structure and ground state.", "r²SCAN binds monovalent Cu in oxides too weakly against divalent Cu and the metal, by about 0.1 eV for each Cu atom in our test against measurement. So it makes Cu₂O unstable against CuO and Cu, though the real one is stable.", "r²SCAN can choose the wrong magnetic order, or give one to a crystal that really has none."], "caution": "Some of these results are doubtful; see the notes after them.", "values": {"static_permittivity": 8.91, "electronic_permittivity": 5.06, "ionic_permittivity": 3.86, "refractive_index": 2.25, "principal_refractive_indices": [2.127, 2.197, 2.412], "birefringence": 0.284, "reflectance_below_the_gap": 0.148, "electronic_polarisability_Å3_per_formula_unit": 10.7, "static_permittivity_tensor": [[8.63, 0, 0], [0, 9.7, 0], [0, 0, 8.4]], "electronic_permittivity_tensor": [[4.53, 0, 0], [0, 5.82, 0], [0, 0, 4.83]], "born_charges_e": [{"site": "Cu", "mean": 1.92, "tensor": [[2.32, 0, 0.75], [0, 1.88, 0], [0.82, 0, 1.56]]}, {"site": "Zn", "mean": 2.4, "tensor": [[2.63, 0, 0], [0, 2.15, 0], [0, 0, 2.41]]}, {"site": "Pt", "mean": 2.7, "tensor": [[1.44, 0, 0], [0, 3.93, -0.17], [0, -0.2, 2.72]]}, {"site": "O1", "mean": -1.69, "tensor": [[-1.31, 0, 0], [0, -1.54, -0.07], [0, -0.07, -2.23]]}, {"site": "O2", "mean": -1.81, "tensor": [[-1.89, 0, 0.35], [0, -2.44, 0], [0.38, 0, -1.12]]}], "infrared_active_frequencies_cm-1": [111, 138, 151, 152, 160, 182, 213, 262, 282, 312, 380, 392, 483, 516, 546, 546, 569, 593, 603, 641], "permittivity_that_each_adds": [0.0, 0.31, 0.44, 0.14, 0.03, 0.39, 0.39, 0.0, 0.04, 0.07, 0.0, 0.13, 0.27, 0.05, 0.69, 0.49, 0.11, 0.02, 0.26, 0.01], "other_optical_frequencies_cm-1": [141, 160, 160, 161, 214, 255, 284, 315, 408, 484, 507, 511, 552, 553, 558, 570, 577, 589, 639], "highest_polar_longitudinal_frequency_cm-1": 668}, "structure": {"cell": {"a": 5.692, "b": 6.057, "c": 9.016}, "sites": [["Cu", "4c", 0.25, 0.25, 0.25], ["Zn", "4e", 0, 0.25, 0.6607], ["Pt", "4a", 0, 0, 0], ["O", "8h", 0, 0.0294, 0.2235], ["O", "8i", 0.2333, 0.25, 0.9818]], "relaxed_in": "r²SCAN", "starting_structure": "a calculated one from the Alexandria database"}, "ground_state": {"method": "r²SCAN", "program": "dft", "energy_above_hull_meV_per_atom": 2, "magnetic_order": "antiferromagnetic"}, "notes_on_the_results": {"notes": ["Of the 3.86 that the ions add to the mean permittivity, 0.69 comes from the vibration at 546 cm⁻¹ (kinetic energy 84% O and 11% Pt), 0.49 from that at 546 cm⁻¹ (89% O) and 0.44 from that at 151 cm⁻¹ (64% Zn and 26% Cu). The lowest vibration that adds 0.1 or more is at 138 cm⁻¹ (57% Pt and 34% Zn), and adds 0.31. The polar vibrations' mean frequency, weighted by what each adds and taken over inverse squares, is 232 cm⁻¹.", "The lowest optical vibration's kinetic energy is 82% Cu and 11% Pt, and the highest one's 97% O.", "Where the gap without exact exchange is narrow or closed, as it is here, HSE06's electronic permittivity can be far off.", "The structure's symmetry forbids piezoelectricity.", "For comparison, the crystal was relaxed again and calculated wholly in PBEsol, with a U of 7 eV on Cu. Its volume there is 0.6% smaller. Its gap on the k-mesh is then 1.18 eV. That gives a mean electronic permittivity of 6.71 and a static one of 10.5, with the lowest vibration at 107 cm⁻¹. That relaxation, and any run in PBEsol with phonons or Berry phases, count in this record's times, but not in its values.", "The remaining notes are on the crystal's structure and ground state.", "Without a U, the gap in r²SCAN of a compound with moments on an open d shell can be several times too narrow."]}, "run_times": {"this_property": ["r²SCAN finite-difference Γ-point phonons with their ground state (28 atoms, 75 k-points, spin-polarised): 38 min on 16 vCPUs (Intel Xeon).", "r²SCAN single point with Berry-phase polarisation, 43 runs (28 atoms, 180 k-points, spin-polarised): 39 s to 3.8 min each on 16 vCPUs, summing to 71 min.", "HSE06 single point (28 atoms, 30 k-points, spin-polarised): 3.5 min on 16 vCPUs (Intel Xeon).", "HSE06 DFPT permittivity and Born charges with their ground state (28 atoms, 30 k-points, further k-points of its own for the field's response, spin-polarised): 9.6 min on 32 vCPUs (AMD EPYC).", "PBEsol+U single point, 2 runs (28 atoms, 30 k-points, spin-polarised): 27 to 38 s each on 4 vCPUs (AMD EPYC).", "PBEsol+U single point (28 atoms, 147 k-points, spin-polarised): 26 s on 16 vCPUs (AMD EPYC).", "PBEsol+U search for the lowest filling of the orbitals (28 atoms, 8 k-points, spin-polarised, light settings): 48 s on 4 vCPUs (AMD EPYC).", "PBEsol+U relaxation (28 atoms, 30 k-points, spin-polarised, 6 steps): 19 s on 16 vCPUs (AMD EPYC).", "PBEsol+U single point with band energies, 2 runs (28 atoms, 147 k-points, spin-polarised): 23 s (bands at 5 k-points) and 52 s (bands at 79 k-points) on 16 vCPUs (AMD EPYC).", "PBEsol+U DFPT Γ-point phonons, permittivity and Born charges with their ground state (28 atoms, 75 k-points, further k-points of its own for the field's response, spin-polarised): 4.0 min on 16 vCPUs (AMD EPYC).", "Together these used 37 vCPU-hours."]}}